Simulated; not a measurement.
{"material": "amorphous Zn₃₉Sn₃₁Mg₃₀ oxide", "family": "amorphous oxide semiconductors", "design": {"base": "Zn", "second": "Mg", "second_percent": 30, "third": "Sn", "third_percent": 31, "fourth": null, "fourth_percent": 0}, "nominal_atomic_percent": {"Mg": 12.99, "O": 56.71, "Sn": 13.42, "Zn": 16.88}, "method": "One cell of this glass, which learned potentials quenched from the melt and DFT then relaxed. One cell's values scatter about the glass's. Springs kept the hot anions from pairing. So fast a quench leaves more disorder than a real glass has, and the composition may really crystallise or unmix. VASP then calculated the cells in r²SCAN+rVV10 at one k-point, without spin. A cell counts as relaxed if no force is over 0.15 eV/Å. A learned potential proposes how the ions follow a strain or a field, and directions in which it slides are pinned. That can leave one cell's modulus a fifth too high. The moduli are Voigt's averages, an upper bound. Neighbours are counted within 1.32 times the cation's usual distance to its three nearest anions, and their means are over the cations. The mean bond length averages each kind of bond's median. The formation energy is from the elements' crystals and molecules, whose runs had their own cutoff and k-meshes, with no correction. The electrons' responses are plain r²SCAN's. ε∞ is from our DFT code, by perturbation theory on a 3×3×3 mesh, with the cells as VASP had relaxed them. The ions' part of κ is VASP's, with Born charges from a finite field at one k-point. The spectrum is VASP's, of independent electrons on a 3×3×3 mesh, with the empty bands raised by HSE06's shift. Tauc's line is fitted where α is 30,000 to 200,000 per cm, and no gap is given where it ends well below the cells' lowest transitions. The index is at 633 nm, from our DFT code's ε∞, with that spectrum's dispersion.", "check_against_measurements": {"summary": "Against measurements on dense films and bulk glasses of oxides and oxynitrides, this method's mean error, and its root-mean-square error in a change, were: density 1% low and 5% (45 cases); Young's modulus 18% low and 21% (29 cases); index 1% high and 3% (34 cases); dielectric constant κ 3% low and 37% (76 cases); Tauc gap 13% low and 23% (31 cases, and 1 with no value). Over amorphous materials of all sorts, they were 1% high and 2% for 50 bond lengths, and 1% high and 13% for 53 coordination numbers. No formation energy or thermal conductivity was compared. Those cases had ε∞ from VASP's finite field at one k-point, so the index and κ with our DFT code's ε∞ haven't been compared with measurements.", "properties": {"density": {"bar": "met", "least_change_taken_as_resolved": "12%"}, "Young's modulus": {"bar": "missed, with an error in a change of 21% (23% among films), against a bar of 11% and 64% for predicting no change", "least_change_taken_as_resolved": "26%"}, "refractive index": {"bar": "missed, with an error in a change of 4.1% among films, against a bar of 3.5% and 19% for predicting no change", "least_change_taken_as_resolved": "7%"}, "dielectric constant κ": {"bar": "missed, with an error in a change of 37% (45% among films), against a bar of 15% and 90% for predicting no change", "least_change_taken_as_resolved": "57%"}, "mean bond length": {"bar": "missed, with an error in a change of 2.7% among films, against a bar of 2% and 22% for predicting no change", "least_change_taken_as_resolved": "4%"}, "mean coordination number": {"bar": "missed, with an error in a change of 13% (15% among films), against a bar of 10% and 69% for predicting no change", "least_change_taken_as_resolved": "17%"}}}, "atoms_in_the_cell": {"Mg": 13, "O": 58, "Sn": 14, "Zn": 17}, "density_g_per_cm3": 5.544, "youngs_modulus_gpa": 125.006, "mean_coordination": 5.068, "mean_bond_length_angstrom": 2.042, "formation_energy_ev_per_atom": -2.005, "static_dielectric_constant": 14.02, "refractive_index": 2.023, "bulk_modulus_gpa": 115.021, "shear_modulus_gpa": 47.391, "electronic_dielectric_constant": 3.926, "hse06_gap_between_levels_at_gamma_ev": 2.832, "failures": [], "structure_from_the_learned_potential": {"cubic_cell_side_angstrom": 10.652, "positions_angstrom": {"Mg": [[5.829, 6.907, 0.145], [9.09, 6.781, 9.274], [7.428, 0.997, 8.384], [2.962, 8.581, 0.664], [10.263, 7.171, 6.037], [3.361, 9.341, 8.609], [4.87, 2.239, 3.237], [9.993, 4.521, 4.398], [8.135, 9.183, 0.454], [9.184, 10.292, 6.496], [2.309, 0.908, 0.843], [9.922, 1.938, 9.638], [9.372, 4.566, 1.151]], "O": [[4.652, 7.848, 9.33], [6.13, 0.703, 3.966], [2.47, 5.289, 8.995], [1.505, 7.737, 1.779], [7.402, 9.696, 6.918], [6.459, 9.561, 1.694], [10.449, 3.075, 0.557], [4.908, 9.884, 7.474], [8.256, 5.429, 8.166], [0.024, 2.937, 3.307], [8.402, 4.095, 5.727], [6.171, 5.365, 4.605], [6.846, 10.248, 9.683], [3.004, 1.78, 2.71], [8.963, 0.94, 5.079], [9.287, 8.266, 2.031], [5.657, 2.447, 9.027], [2.709, 2.672, 10.51], [1.709, 8.448, 9.626], [5.177, 5.064, 10.108], [8.436, 7.073, 5.398], [5.716, 8.62, 4.729], [3.868, 0.137, 5.194], [0.353, 3.554, 6.004], [10.494, 8.885, 7.009], [3.707, 9.521, 2.45], [7.503, 4.43, 0.611], [1.302, 0.554, 5.165], [0.424, 5.987, 7.352], [8.793, 5.18, 2.906], [1.019, 0.143, 2.24], [9.709, 8.586, 9.936], [8.339, 2.805, 8.808], [4.564, 3.024, 5.096], [2.79, 8.078, 6.984], [1.945, 10.641, 7.871], [0.618, 3.3, 8.638], [0.093, 6.41, 4.292], [2.057, 4.87, 1.436], [5.98, 4.521, 7.471], [3.032, 2.647, 7.449], [6.654, 6.801, 2.225], [4.817, 4.292, 2.586], [4.26, 7.216, 1.291], [5.521, 1.608, 1.282], [3.829, 6.957, 4.079], [0.734, 0.686, 10.199], [3.527, 5.251, 6.557], [8.774, 0.575, 1.285], [6.467, 1.566, 6.583], [7.348, 7.564, 9.81], [9.483, 0.491, 8.277], [3.495, 10.348, 10.435], [7.185, 2.82, 3.142], [2.276, 4.841, 4.073], [1.49, 8.781, 4.213], [5.89, 7.076, 7.101], [10.338, 5.73, 10.498]], "Sn": [[6.839, 4.776, 2.632], [4.197, 4.947, 4.606], [6.328, 8.69, 8.402], [7.258, 5.75, 6.292], [1.744, 4.409, 7.166], [7.132, 0.87, 2.282], [0.271, 9.82, 8.924], [5.242, 8.219, 2.82], [1.259, 4.278, 10.358], [1.848, 6.817, 3.51], [6.94, 4.16, 9.336], [5.839, 10.386, 5.719], [2.546, 10.625, 3.635], [5.008, 2.851, 7.071]], "Zn": [[7.669, 2.363, 5.048], [0.125, 9.189, 2.68], [9.462, 3.838, 7.428], [4.608, 2.736, 10.624], [1.552, 9.31, 6.133], [1.722, 7.064, 8.315], [2.017, 1.659, 8.953], [4.363, 7.796, 5.959], [1.865, 3.387, 2.816], [0.044, 7.497, 0.608], [4.439, 6.023, 8.372], [10.604, 1.88, 4.961], [2.697, 1.077, 6.376], [10.305, 1.603, 1.931], [8.666, 7.104, 3.429], [5.312, 10.519, 0.208], [3.897, 5.31, 1.142]]}}, "structure_relaxed_by_dft": {"cubic_cell_side_angstrom": 10.637, "positions_angstrom": {"Mg": [[5.821, 6.898, 0.153], [9.069, 6.778, 9.266], [7.422, 0.993, 8.373], [2.974, 8.566, 0.637], [10.255, 7.165, 6.012], [3.354, 9.335, 8.586], [4.872, 2.237, 3.231], [9.983, 4.518, 4.393], [8.13, 9.188, 0.453], [9.169, 10.273, 6.476], [2.303, 0.911, 0.847], [9.912, 1.944, 9.612], [9.358, 4.556, 1.156]], "O": [[4.635, 7.854, 9.339], [6.087, 0.68, 3.95], [2.466, 5.288, 8.983], [1.512, 7.736, 1.763], [7.391, 9.678, 6.911], [6.458, 9.543, 1.691], [10.435, 3.071, 0.551], [4.902, 9.891, 7.479], [8.247, 5.427, 8.16], [0.011, 2.941, 3.29], [8.404, 4.097, 5.721], [6.162, 5.345, 4.609], [6.848, 10.236, 9.675], [3.005, 1.775, 2.706], [8.931, 0.911, 5.032], [9.265, 8.263, 2.025], [5.651, 2.435, 9.019], [2.701, 2.677, 10.507], [1.71, 8.445, 9.61], [5.17, 5.061, 10.094], [8.426, 7.062, 5.39], [5.706, 8.602, 4.728], [3.847, 0.122, 5.205], [0.36, 3.537, 5.983], [10.48, 8.868, 6.999], [3.71, 9.513, 2.427], [7.489, 4.406, 0.62], [1.29, 0.554, 5.142], [0.427, 5.971, 7.318], [8.777, 5.164, 2.911], [1.02, 0.14, 2.233], [9.691, 8.576, 9.92], [8.325, 2.8, 8.792], [4.547, 3.007, 5.095], [2.789, 8.06, 6.981], [1.934, 10.625, 7.849], [0.621, 3.3, 8.621], [0.098, 6.397, 4.273], [2.041, 4.873, 1.447], [5.981, 4.501, 7.454], [3.035, 2.641, 7.449], [6.647, 6.79, 2.232], [4.805, 4.28, 2.587], [4.253, 7.201, 1.297], [5.527, 1.611, 1.281], [3.827, 6.941, 4.068], [0.729, 0.689, 10.185], [3.529, 5.241, 6.552], [8.759, 0.577, 1.271], [6.472, 1.561, 6.565], [7.336, 7.555, 9.802], [9.466, 0.498, 8.252], [3.485, 10.358, 10.403], [7.157, 2.808, 3.155], [2.271, 4.826, 4.077], [1.503, 8.76, 4.204], [5.876, 7.063, 7.106], [10.316, 5.726, 10.482]], "Sn": [[6.826, 4.765, 2.631], [4.19, 4.934, 4.602], [6.313, 8.681, 8.399], [7.248, 5.743, 6.291], [1.746, 4.397, 7.15], [7.127, 0.861, 2.294], [0.266, 9.81, 8.906], [5.237, 8.214, 2.819], [1.256, 4.276, 10.344], [1.851, 6.801, 3.485], [6.932, 4.154, 9.323], [5.825, 10.366, 5.712], [2.55, 10.601, 3.627], [5.011, 2.834, 7.066]], "Zn": [[7.663, 2.372, 5.052], [0.123, 9.173, 2.683], [9.463, 3.832, 7.42], [4.6, 2.729, 10.615], [1.559, 9.304, 6.124], [1.704, 7.055, 8.308], [2.044, 1.635, 8.955], [4.348, 7.764, 5.945], [1.862, 3.373, 2.82], [0.047, 7.492, 0.606], [4.419, 6.024, 8.368], [10.574, 1.876, 4.938], [2.665, 1.101, 6.353], [10.295, 1.595, 1.916], [8.629, 7.096, 3.415], [5.304, 10.518, 0.208], [3.887, 5.299, 1.143]]}}, "run_times": ["r²SCAN response to a field in our DFT code, 4 runs (99 to 102 atoms): 25 to 27 s each on one H100."]}